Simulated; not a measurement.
{"formula": "NbOF3", "space_group": "Aem2", "property": "effective masses", "method": {"name": "r²SCAN+rVV10 without spin–orbit coupling or phonons, as the bare bands' conductivity masses, averaged over each edge's carriers at 300 K", "program": "The DFT code and BoltzTraP2 26.3.1", "known_error": "In our tests against HSE06 with spin–orbit coupling, r²SCAN's mean masses were 8% off for the electrons of 12 semiconductors and 13% off for the holes of nine, which were mostly too light."}, "notes": ["The layers lie in the ac plane.", "A carrier's mass is the harmonic mean over directions.", "The distance to the next band is the least at one k-point, among the states within 0.1 eV of the edge.", "Values are capped at 50 mₑ. A heavier mass is only rough, and the interpolation's noise can make it far too light.", "Coordinates of k are in the reciprocal axes of the conventional cell.", "The remaining notes are on the crystal's structure and ground state.", "In a wide-gap oxide of Ti, V, Nb, Ta, Mo or W, the gap in r²SCAN+rVV10 is typically 0 to 15% below the measured edge of absorption, by our tests."], "values": {"electron_mass_mₑ": 0.84, "electron_masses_by_direction_mₑ": {"along c": 0.4, "along a": 0.95, "along b": "over 50"}, "electron_mass_within_layers_mₑ": 0.56, "electron_density_of_states_mass_mₑ": 2.3, "effective_density_of_conduction_states_at_300_K_per_cm3": 8.6e+19, "conduction_bottom_at": "Γ", "distance_to_the_next_conduction_band_eV": 1.07, "hole_mass_mₑ": 1.6, "hole_masses_by_direction_mₑ": {"along c": 0.61, "along a": 3.9, "along b": "over 50"}, "hole_mass_within_layers_mₑ": 1.1, "hole_density_of_states_mass_mₑ": 4.6, "effective_density_of_valence_states_at_300_K_per_cm3": 2.5e+20, "valence_top_at": "zone-boundary point k = (0, 1, 0)", "distance_to_the_next_valence_band_eV": 0.22}, "structure": {"cell": {"a": 5.626, "b": 8.094, "c": 5.595}, "sites": [["Nb", "4c", 0.224, 0.25, 0], ["O", "4c", 0.001, 0.25, 0.2351], ["F", "4c", 0.497, 0.25, 0.7219], ["F", "8d", 0.264, 0.0215, 0.965]], "relaxed_in": "r²SCAN+rVV10", "starting_structure": "a calculated one from the Alexandria database"}, "ground_state": {"method": "r²SCAN+rVV10", "program": "dft", "energy_above_hull_meV_per_atom": 9, "magnetic_order": "none"}, "notes_on_the_results": {"notes": ["Electrons, whose edge lies at Γ: 0.40 mₑ along c, 0.95 along a and 61 along b, with a harmonic mean of 0.84. Within the layers the mass runs from 0.40 mₑ along c to 0.95 along a, with a harmonic mean of 0.56. Their density-of-states mass, with all bands and valleys, is 2.27 mₑ. At the edge's own wavevector, the next band lies 1.42 eV higher. Among the states within 0.1 eV of the edge, that vertical distance falls to about 1.07 eV.", "Holes, whose edge lies at the zone-boundary point k = (0, 1, 0): 0.61 mₑ along c, 3.93 along a and 100 along b, with a harmonic mean of 1.57. Within the layers the mass runs from 0.61 mₑ along c to 3.93 along a, with a harmonic mean of 1.05. Their density-of-states mass, with all bands and valleys, is 4.59 mₑ. At the edge's own wavevector, the next band lies 0.39 eV lower. Among the states within 0.1 eV of the edge, that vertical distance falls to about 0.22 eV.", "The remaining notes are on the crystal's structure and ground state.", "The crystal lies 9 meV per atom above another structure of this formula, one from our own calculations in space group Cmcm."]}, "run_times": {"this_property": ["r²SCAN+rVV10 single point with band energies, 2 runs (10 atoms, 72 k-points): 8 s (bands at 1 k-point) and 13 s (bands at 83 k-points) on 4 vCPUs (AMD EPYC).", "r²SCAN+rVV10 single point with band energies, 5 runs (10 atoms, 72 k-points): from 6 s (bands at 249 k-points) to 16 s (bands at 272 k-points) on 16 vCPUs (AMD EPYC), summing to 49 s.", "BoltzTraP2, band interpolation and Boltzmann transport (10 atoms, 4 bands, 740 irreducible k-points): 36 s on 4 vCPUs (AMD EPYC).", "Together these used 17 vCPU-minutes."]}}